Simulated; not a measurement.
{"formula": "BaCu4Si2", "space_group": "Cmmm", "property": "electric field gradients and quadrupole couplings", "method": {"name": "r²SCAN", "program": "dft", "known_error": "In our tests on 74 crystals, 83 quadrupole couplings of various elements lay typically 10% from the measured ones, and within 25% four times in five, though small ones can be far off."}, "notes": ["The gradients are for atoms at rest. Vzz is the tensor's principal value of largest size. A coupling is the size of eQVzz/h, for the isotope's tabulated quadrupole moment Q (Stone, IAEA, INDC(NDS)-0833, 2021). A site's number counts its element's sites in the structure's order."], "caution": "Some of these results are doubtful; see the notes after them.", "values": {"sites": {"Ba": {"Vzz_1e21_V_per_m2": -5.48, "asymmetry": 0.28, "isotope": "137Ba", "quadrupole_coupling_size_MHz": 31.3, "highest_NQR_line_MHz": 15.8}, "Cu1": {"Vzz_1e21_V_per_m2": -2.24, "asymmetry": 0.56, "Vzz_axis": "along c", "isotope": "63Cu", "quadrupole_coupling_size_MHz": 11.9, "highest_NQR_line_MHz": 6.26}, "Cu2": {"Vzz_1e21_V_per_m2": -1.86, "asymmetry": 0.55, "Vzz_axis": "along a", "isotope": "63Cu", "quadrupole_coupling_size_MHz": 9.92, "highest_NQR_line_MHz": 5.21}, "Si": {"Vzz_1e21_V_per_m2": 2.52, "asymmetry": 0.46}}}, "structure": {"cell": {"a": 4.132, "b": 14.507, "c": 4.182}, "sites": [["Ba", "2a", 0, 0, 0], ["Cu", "4i", 0, 0.3018, 0], ["Cu", "4j", 0, 0.2006, 0.5], ["Si", "4j", 0, 0.374, 0.5]], "relaxed_in": "r²SCAN", "starting_structure": "a calculated one from the Alexandria database"}, "ground_state": {"method": "r²SCAN", "program": "dft", "energy_above_hull_meV_per_atom": 79, "magnetic_order": "none"}, "notes_on_the_results": {"notes": ["At Cu1, a coarser mesh of k-points changes the gradient by 5%.", "By Löwdin's projections, Cu1's d orbitals hold 9.75 electrons, and dxy + dx²−y² − (dxz + dyz)/2 − dz² is +0.06, with z along the axis of Vzz; Cu2's d orbitals hold 9.71 electrons, and dxy + dx²−y² − (dxz + dyz)/2 − dz² is +0.05, with z along the axis of Vzz. These counts move charge from anions to cations, so they compare only between sites with like neighbours, and to about 0.03 electron. A positive imbalance makes Vzz more positive, but uneven p orbitals, which aren't counted, often outweigh it.", "At Ba and Si, a coarser mesh of k-points may change the gradient by up to a quarter, or by 0.04 × 10²¹ V/m² where it is small."]}, "run_times": {"this_property": ["r²SCAN single point with electric field gradients, 2 runs (7 atoms): 16 s (1,728 k-points) and 30 s (3,234 k-points) on 16 vCPUs (Intel Xeon).", "r²SCAN single point (7 atoms, 672 k-points): 50 s on 4 vCPUs (Intel Xeon).", "Together these used 16 vCPU-minutes."]}}